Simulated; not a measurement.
{"formula": "Zn3BeSe4", "space_group": "P-43m", "property": "point defect", "of": {"defect": "Be on Zn's site"}, "method": {"name": "HSE06 supercell at one k-point, with the atoms held where r²SCAN left them after a search in PBEsol, and corrected for its size", "program": "VASP 6.6.1, with our DFT code for the band gap and the permittivities, and pydefect 0.10.1 for the correction"}, "notes": ["VASP then ran HSE06 on one of the defect's structures and on the perfect cell, with the atoms held. Those are the states that were stable in r²SCAN or might become so, and the hybrid hasn't tested any other charge. The valence-band top is the perfect cell's highest level, moved by r²SCAN's step from its k-point to the true top, and the gap of 3.0 eV is HSE06's by our DFT code.", "An electron that might trap itself beside it wasn't sought. Only the nearest neighbours are listed, so longer bonds may be left out.", "The remaining notes are on the crystal's structure and ground state.", "The gap in r²SCAN is typically 20 to 30% too narrow, by our tests."], "caution": "Some of these results are doubtful; see the notes after them.", "structure": {"cell": {"a": 5.54}, "sites": [["Zn", "3c", 0, 0.5, 0.5], ["Be", "1a", 0, 0, 0], ["Se", "4e", 0.2367, 0.2367, 0.2367]], "relaxed_in": "r²SCAN", "starting_structure": "a calculated one, made by putting other elements into a structure from the Materials Project or the Crystallography Open Database and relaxing it with the learned potential PET-OMat"}, "values": {"host_band_gap_eV": 2.99, "stable_charges": [0], "transition_levels": []}, "ground_state": {"method": "r²SCAN", "program": "our DFT code", "energy_above_hull_meV_per_atom": 17, "magnetic_order": "none"}, "notes_on_the_results": {"notes": ["Charges from +2 to −2 were calculated, in a supercell of 48 atoms whose images lie 9.6 Å apart. There, at one mean-value k-point, away from Γ, VASP relaxed 17 defect structures with PBEsol, and then, with r²SCAN, the best at each charge that the defect held. A relaxation stops, often at its first step in the second functional, once it is predicted to gain under 4 meV more in the first or 8 meV in the second, and that gain is counted. One that runs out of steps may have up to 50 meV left. The size correction (after Kumagai and Oba) uses a static permittivity of 9.0.", "The defect is neutral at every Fermi level, with no level found in the gap. No positive state was found to be stable in the gap. No negative state was found to be stable in the gap.", "Counting from the valence-band top, the study from r²SCAN's energies, in the same gap, has no level in the gap.", "At a charge of 0, it has 4 Se at 2.28 Å, where Zn had 4 Se at 2.44 Å.", "HSE06 often makes so wide a gap too narrow, by a few tenths of an eV or, in the widest, by over 2 eV, so levels may lie further from one edge or both than is given, and one just inside the true gap may be missed."], "on_the_method": {"known_error": "This sort of defect wasn't checked systematically, but donors' levels deeper than 0.1 eV were 0.3 eV from measured ones on average, and anion vacancies' 0.5 eV."}}, "run_times": {"this_property": ["Our DFT code, r²SCAN single point (8 atoms, 54 k-points): 6 s on 4 vCPUs (AMD EPYC).", "Our DFT code, HSE06 single point (8 atoms, 54 k-points): 13 s on 16 vCPUs (AMD EPYC).", "Our DFT code, r²SCAN single point with band energies (8 atoms, 108 k-points, bands at 4 k-points): 8 s on 4 vCPUs (AMD EPYC).", "Our DFT code, r²SCAN DFPT Γ-point phonons, permittivity and Born charges with their ground state (8 atoms, 5×5×5 k-mesh, further k-points of its own for the field's response): 22 s on 16 vCPUs (AMD EPYC).", "pydefect, finite-size charge corrections, 15 runs: 2 to 4 s each on 4 vCPUs (AMD EPYC), summing to 52 s.", "Its runs, timed or not, include those on the perfect crystal, and the semilocal search for the defect's structures."]}}